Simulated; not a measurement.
{"formula": "Cs3Ag3Ta2S8", "space_group": "C2", "property": "spin–orbit splittings at the band edges", "method": {"name": "r²SCAN with spin–orbit coupling", "program": "dft", "known_error": "In our tests on 11 semiconductors with no atom heavier than tellurium, r²SCAN's split-off energies were typically 5% under the measured ones (in Carrier and Wei, arXiv:cond-mat/0403409), while its gaps are usually too narrow, and its spin splittings have had only one test against measurement (Sakano et al., arXiv:1205.3005)."}, "notes": ["The bands, and so the gap, were made self-consistent with spin–orbit coupling, with no atom moved.", "Coordinates of k are in the reciprocal axes of the conventional cell.", "The remaining notes are on the crystal's structure and ground state.", "r²SCAN+rVV10 puts Cu's and Ag's filled d levels too high, so such a compound's gap is typically 0.6 to 1.1 eV too narrow, and can close."], "values": {"r²SCAN_gap_without_the_coupling_eV": 2.5, "r²SCAN_gap_with_the_coupling_eV": 2.47, "valence_top_at": "zone-boundary point k = (0.5, 0.5, 0)", "conduction_bottom_at": "near k = (0.04, 0, 0.48)", "valence_spin_splitting_meV": 0, "valence_spin_splitting_coefficient_α_eV_Å": 0.06, "conduction_spin_splitting_meV": 5, "conduction_spin_splitting_coefficient_α_eV_Å": 0.12}, "structure": {"cell": {"a": 21.085, "b": 5.956, "c": 7.547, "beta": 95.81}, "sites": [["Cs", "2a", 0, 0, 0], ["Cs", "4c", 0.1768, 0.5526, 0.1881], ["Ag", "2b", 0, 0.2816, 0.5], ["Ag", "4c", 0.1308, 0.7861, 0.6695], ["Ta", "4c", 0.1322, 0.2847, 0.6882], ["S", "4c", 0.0488, 0.5021, 0.7714], ["S", "4c", 0.1016, 0.0806, 0.4313], ["S", "4c", 0.1632, 0.0572, 0.9238], ["S", "4c", 0.2175, 0.4996, 0.6418]], "relaxed_in": "r²SCAN+rVV10", "starting_structure": "a guess, made by putting other elements into another crystal's structure, and relaxing or resizing it with learned potentials"}, "ground_state": {"method": "r²SCAN+rVV10", "program": "dft", "energy_above_hull_meV_per_atom": 0, "magnetic_order": "none"}, "notes_on_the_results": {"notes": ["Without the coupling, the valence edge at the zone-boundary point k = (0.5, 0.5, 0) has three levels within 240 meV. With it, the second pair of levels there lies 224 meV lower than the first, and the third 242 meV lower. The closest fit to one threefold level has a split-off energy of 13 meV. That doesn't count as a value, since unrelated levels can fit so small an energy by chance.", "Without the coupling, the conduction edge isn't a threefold level that lies clear of the other bands, so it gets no split-off energy.", "Spins at the valence edge: the band's two branches lie within 1 meV of each other. Near the zone-boundary point k = (0.5, 0.5, 0) they part by 2αk, with a linear coefficient α of 0.06 eV Å roughly along [1 2 1] and next to nothing across it. The spins keep mostly to one axis, roughly along [0 1 0]. Their component along it makes up 90% of their squared length, with each direction of k weighted by its splitting squared. Rashba's pattern makes up 41% of the spins' squared length, with the same weights.", "Spins at the conduction edge: the band's two branches lie 4.6 meV apart. The edge lies 0.020 Å⁻¹ from the zone-boundary point k = (0, 0, 0.5), where time reversal makes them meet, and under 1 meV lower than the band there. Near that point they part by 2αk, with a linear coefficient α of 0.12 eV Å roughly along [1 0 −2], 0.07 along [0 1 0], and next to nothing at right angles to both. The spins turn the opposite way to k as k goes round the point, in Dresselhaus's pattern. Their component along any one axis makes up at most 75% of their squared length, with each direction of k weighted by its splitting squared. Rashba's pattern makes up 8% of the spins' squared length, with the same weights."]}, "run_times": {"this_property": ["r²SCAN single point (16 atoms, 25 k-points): 29 s on 4 vCPUs (Intel Xeon).", "r²SCAN single point (16 atoms, 100 k-points): 11 s on 16 vCPUs (AMD EPYC).", "r²SCAN single point with band energies, 2 runs (16 atoms, 25 k-points): 15 s (bands at 56 k-points) and 16 s (bands at 22 k-points) on 16 vCPUs (Intel Xeon).", "r²SCAN+SOC single point with band energies (16 atoms, 25 k-points, with a search for the band edges over many further k-points): 1.8 min on 16 vCPUs (Intel Xeon).", "Together these used 42 vCPU-minutes."]}}